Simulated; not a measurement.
{"defect": "Ti in place of Si", "passivant": "H", "place": "3.1 Å into the 4H-SiC from interface 1, the Si face, (0001), of 4H-SiC under nitrided SiO₂", "stack": "nitrided SiO₂ on the polar faces of 4H-SiC", "series": ["H beside an impurity on one Si site of 4H-SiC (at Si136) in a stack of nitrided SiO₂ on the polar faces of 4H-SiC, by the impurity"], "model": "The clean cell has 283 atoms and is 11.1 × 11.1 Å in the plane. It repeats 15 Å of 4H-SiC and 12 Å of amorphous SiO₂, with no vacuum. In the plane the 4H-SiC has r²SCAN's lattice constant (a = 3.078 Å). The film is one small, fully bonded network of about 2.3 g/cm³, which stands in for the glass. It has five N atoms near interface 1, but its band edges and permittivity are taken as the pure oxide's. Interface 1 has six Si–O and five Si–N bonds to the film, with one C adatom on three Si. Interface 2 has three C–Si and three C–O bonds to the film, with eight threefold N atoms in place of C. The cell is one of 48 networks that were annealed by switching bonds under a model of springs, with three H atoms on chosen sorts of site. The learned potential PET-MAD relaxed the lowest, and r²SCAN chose among eight for a low energy, a clean gap, a small field in the channel and a usual density. The cell was aged until 47 anneals and pushes with PET-MAD proposed nothing that r²SCAN put 0.01 eV lower. r²SCAN then relaxed its atoms and its period. A real interface has many local structures, and this is only one.", "method": "Plane-wave PAW DFT in our DFT code, with waves that fade out about a cutoff of 510 eV and end at 561, the one k-point (¼, ¼, ¼) and 0.01 eV of Gaussian smearing. The meta-GGA r²SCAN and the screened hybrid HSE06 each relaxed all the atoms, at a fixed lattice. The learned potential PET-MAD, which knows no charge, relaxed 50 starts of the bare defect and 76 with the passivant, and proposed their forms. Rough neutral single points, and then the relaxed states' orbitals, suggested which charges could be stable with the Fermi level between about -0.2 and 3.4 eV on HSE06's scale below. No charge past ±4 was tried, nor past ±2 in a cell that differs from the clean one only by an O atom or an added H. r²SCAN relaxed the likeliest forms, and any that were built by rule, with the charge +2, +1, 0, −1, −2, −3 or −4 when bare and +3, +2, +1, 0, −1, −2, −3 or −4 with the passivant. In each charge that the bare defect or the passivated one held, it also relaxed any new form among the lowest two that another learned potential found from those forms and 32 or more distortions. For the bare and the passivated defect that search had two rounds, whose starts and forms are counted together, repeats included. The second had more and other distortions, and handed up to twice as many forms to r²SCAN. HSE06 relaxed the lowest of them, and further starts. Each charge's lowest state was then solved again with a free spin and a search for lower electronic states. A charge counts only if it stays at the defect, and its periodic images are removed by this study's own solution of Komsa and Pasquarello's model for layered dielectrics. The single points are only of the charges that HSE06 holds. So small a cell can't show a shallow level. A layer's band edges are calculated apart, in the same functional on a k-mesh, and lined up by the potential at its inner atoms. They are the bulk material's, and lack a thin layer's confinement, though a monolayer's are those of the lone sheet. A crystal's have r²SCAN's shift from spin–orbit coupling, which nothing else has, and a glass's lie in the tails of its bands. No energy has vibrations or temperature.", "known_errors": "Against 10 measured activation energies of H₂'s reaction with dangling bonds and of the H's loss, with zero-point terms, HSE06 was 0.35 eV off on average (16% of their size). That missed our marks, but beat predicting no change between like cases. The others' mean misses were: HISS 0.36 eV (17%), r²SCAN 0.39 eV (18%). At the Si and Ge of a channel, its barriers counted from H₂ in the gas were on average 0.33 eV too low (21%), and its energies to free an H atom 0.48 eV too high (18%). Some of the measured barriers count from H₂ dissolved in the oxide, which could move that first error by 0.1 eV (6%) either way. Those are all in Si, SiGe, SiC or SiO₂, and no other material's, passivant's or step's energy was checked. r²SCAN's anharmonic X–H stretches were on average 2.6% from 12 measured ones, some of them on free surfaces. That failed our check, as it did no better between like cases than predicting no change. Against 10 measured levels of dangling bonds at Si and SiC under SiO₂, HSE06 was 0.58 eV off on average (28% of the gap). That failed our check, as it did no better between like cases than predicting no change. On Si its +1/0 levels were on average 0.31 eV too low (28%), and its 0/−1 levels 0.13 eV too high (12%). On SiC those of a C adatom over a second-layer C, which may not be the measured centre, were 2.01 eV too high (62%). On the hollow site, which was tried afterwards, its +1/0 level was 0.43 eV too low (13%), and its 0/−1 level 0.92 eV too high (28%). Against 46 measured levels of main-group defects in bulk crystals, placed in the middle of such stacks' channels, HSE06 gave a value for 43, and was 0.13 eV off on average (7% of the gap). That missed our marks, but beat predicting no change between like cases. Against 24 measured levels of transition metals placed likewise, HSE06 was 0.18 eV off on average (13% of the gap). That passed our check. Against 9 measured levels in insulators, which are less surely assigned, HSE06 gave a value for 7, and was 0.54 eV off on average (8% of the insulator's calculated gap), mostly too low. That missed our marks, but beat predicting no change between like cases. Against 36 measured valence offsets at insulators, HSE06 was 0.73 eV off on average (36% of their size), mostly too low. That missed our marks, but beat predicting no change between like cases. HSE06's isotropic hyperfine couplings were a median of 22% from 9 measured ones. That missed our marks, but beat predicting no change between like cases. A 4×4 k-mesh moved r²SCAN's formation energies of seven defects by up to 0.03 eV (about 1%) in a stack on Si that is 12 Å wide, and a Si vacancy's by 0.18 eV (about 5%) in one of 11 Å. The search for forms had one round unless the method says two, and it can miss a lower one, above all in a glass. After one round, a harder search put some charge over 0.1 eV lower in r²SCAN in 18 of 70 random defects, by 0.55 eV on average (19% of those formation energies) and up to 1.3. After two, a third round did so in 8 of 50 others, by 0.47 eV on average (23% of those formation energies) and up to 1.0. A state with fewer than two unpaired electrons had our DFT code's light search for lower electronic states, and its standard one lowered none of 180 such states. In 139 defects, VASP's r²SCAN levels on the same structures differed by 0.02 eV on average (0.8% of the first layer's HSE06 gap). In 73 cases drawn at random, a wider search from another seed found a passivated form over 0.1 eV lower in r²SCAN for 21, by up to 3.44 eV (74% of its binding energy). In 69 cases, VASP's r²SCAN binding energy on the same structures differed by 0.03 eV on average (0.5%).", "notes": ["The lone interstitial: In HSE06's charge +1 it brings the new bonds Si106–H284 and C121–H284. In HSE06's charge −1 it brings the new bonds Si76–H284, Si81–H284, Si87–H284 and Si116–H284.", "With the passivant: In charge +1 it lies 1.3 Å into the 4H-SiC from interface 1, the Si face, (0001), of 4H-SiC under nitrided SiO₂.", "With the passivant: In charge 0 it lies 1.3 Å into the 4H-SiC from interface 1, the Si face, (0001), of 4H-SiC under nitrided SiO₂.", "With the passivant: In charge −1 it lies 1.2 Å into the 4H-SiC from interface 1, the Si face, (0001), of 4H-SiC under nitrided SiO₂.", "With the passivant: In charge −2 it lies 1.2 Å into the 4H-SiC from interface 1, the Si face, (0001), of 4H-SiC under nitrided SiO₂.", "The interstitial H that some binding energies count from isn't at the named place in every charge. In HSE06 its charge −1 lies 7.1 Å into the 4H-SiC."], "conventions": "Edges, levels and orbitals count from each functional's own valence edge of 4H-SiC, where that layer comes nearest to the bare defect, though a lone interstitial inside that layer counts from the edge at its own place. A built-in field makes that edge vary with depth, which moves any energy that changes the charge. A binding energy is what it takes to remove the passivant, and a reaction energy is negative where passivation gives energy off. An energy at an edge or at mid-gap has the Fermi level there in 4H-SiC, and each defect in its lowest held charge. Atoms keep their numbers in the clean stack, added ones follow those, and z runs across the layers. Each near atom is at its periodic image nearest the defect, so a bond may cross the cell's edge. An IAO charge is an atom's charge in our DFT code's intrinsic atomic orbitals.", "band_edges_eV": {"HSE06": {"4H-SiC": {"valence": 0.0, "conduction": 3.13}, "amorphous SiO₂": {"valence": -2.52, "conduction": 4.95}}, "HISS": {"4H-SiC": {"valence": 0.0, "conduction": 3.67}, "amorphous SiO₂": {"valence": -2.9, "conduction": 5.64}}, "TASK": {"4H-SiC": {"valence": 0.0, "conduction": 2.96}, "amorphous SiO₂": {"valence": -2.35, "conduction": 6.15}}, "r²SCAN": {"4H-SiC": {"valence": 0.0, "conduction": 2.6}, "amorphous SiO₂": {"valence": -2.09, "conduction": 4.27}}, "G₀W₀ from HSE06, in the bulk crystal, on HSE06's scale, with no like correction to the defect's levels": {"known_error": "G₀W₀'s edges aren't shown to be better than the hybrids'. It has no vertex terms or vibrations, its gap of Si is 1.41 eV, or 26% over the 1.12 measured at room temperature, and a start from r²SCAN made seven crystals' gaps 6 to 15% narrower.", "4H-SiC": {"valence": -0.68, "conduction": 3.01}}}, "binding_energy_eV": {"against a free H atom": {"with both in charge 0": {"HSE06": 1.71, "HISS": 1.89, "r²SCAN": 1.93}, "with both in charge −1": {"HSE06": 3.13, "HISS": 2.85, "r²SCAN": 3.52}, "at the valence edge": {"HSE06": 3.32, "HISS": 3.8, "r²SCAN": 3.0}, "at mid-gap": {"HSE06": 1.98, "HISS": 1.96, "r²SCAN": 2.31}, "at the conduction edge": {"HSE06": 3.24, "HISS": 3.39, "r²SCAN": 3.52}}, "against interstitial H, as found at one place 4.9 Å into the 4H-SiC": {"at the valence edge, where HSE06 gives that the charge +1": {"HSE06": 1.67, "r²SCAN": 1.67}, "at mid-gap, where HSE06 gives that the charge +1": {"HSE06": 1.89, "r²SCAN": 2.29}, "at the conduction edge, where HSE06 gives that the charge −1": {"HSE06": 2.01, "r²SCAN": 2.37}}}, "reaction_energy_at_mid-gap_eV": {"exchanging atoms with H₂ molecules": {"HSE06": 0.29, "HISS": 0.3, "r²SCAN": 0.03}}, "effect on the gap of 4H-SiC": {"bare, it has a deep level in the gap; with the passivant, it has a deep level in the gap": ["HSE06", "HISS", "TASK", "r²SCAN"]}, "lowest_held_charges_as_the_Fermi_level_rises_through_that_gap": {"bare": {"HSE06": ["0", "−1"], "HISS": ["0", "−1"], "TASK": ["0", "−1"], "r²SCAN": ["0", "−1"]}, "passivated": {"HSE06": ["+1", "−1", "−2"], "HISS": ["+1", "−1", "−2"], "TASK": ["+1", "−1"], "r²SCAN": ["+1", "−1"]}}, "charge_transition_levels_eV": {"bare": {"0/−1": {"HSE06": 2.72, "HISS": 2.8, "TASK": 2.68, "r²SCAN": 2.52}}, "passivated": {"+1/0, which are never the lowest together in HSE06": {"HSE06": 1.61, "HISS": 1.91, "TASK": 1.1, "r²SCAN": 1.06}, "+1/−1": {"HSE06": 1.46, "HISS": 1.88, "TASK": 0.99, "r²SCAN": 1.0}, "0/−1, which are never the lowest together in HSE06": {"HSE06": 1.3, "HISS": 1.84, "TASK": 0.87, "r²SCAN": 0.93}, "−1/−2": {"HSE06": 3.03, "HISS": 3.13, "TASK": 3.01, "r²SCAN": 2.81}}}, "agreement_of_the_functionals": {"spread_of_the_binding_energy_at_mid-gap": "0.35 eV, or 18% of HSE06's binding energy", "all_give_the_reaction_with_the_elements_one_sign": true}, "bare_at_mid-gap_in_HSE06": [{"charge": "0", "net_spin_moment_mu_B": 0, "atoms": [{"atom": "Ti284", "bonds_angstrom": {"C122": 1.999, "C121": 2.002, "C131": 2.01, "C151": 2.13}, "bond_angles_degrees": [105.2, 105.3, 106.8, 110.4, 112.3, 116.1], "iao_charge": 1.25}], "new_bonds_angstrom": {"C121–Ti284": 2.0, "C122–Ti284": 2.0, "C131–Ti284": 2.01, "C151–Ti284": 2.13}, "largest_move_of_a_host_atom_angstrom": {"within 5 Å": 0.2, "beyond": 0.07}, "localised_orbitals": [{"eV": 3.26, "spin": "both", "filling": 0.0, "share_on_the_near_atoms": 0.69, "largest_shares": {"Ti284": 0.34}}, {"eV": 3.37, "spin": "both", "filling": 0.0, "share_on_the_near_atoms": 0.81, "largest_shares": {"Ti284": 0.55}}, {"eV": 3.42, "spin": "both", "filling": 0.0, "share_on_the_near_atoms": 0.79, "largest_shares": {"Ti284": 0.56}}], "included_correction_for_periodic_images_eV": 0.0}], "passivated_in_HSE06": [{"charge": "+1", "net_spin_moment_mu_B": 0, "atoms": [{"atom": "Ti284", "bonds_angstrom": {"C131": 1.981, "C121": 1.995, "C122": 2.006, "C151": 2.077}, "bond_angles_degrees": [107.7, 108.3, 109.5, 109.9, 110.4, 111.0], "iao_charge": 1.23}, {"atom": "H285", "bonds_angstrom": {"Si166": 1.479}, "iao_charge": -0.11}, {"atom": "Si166", "bonds_angstrom": {"H285": 1.479, "C151": 1.85, "C159": 1.855, "C152": 1.895}, "bond_angles_degrees": [106.0, 106.7, 107.2, 108.0, 110.2, 118.7], "iao_charge": 0.94, "iao_charge_in_the_clean_stack": 1.0}, {"atom": "C181", "bonds_angstrom": {"H182": 1.084, "C152": 1.701, "Si168": 1.834, "Si178": 1.846}, "bond_angles_degrees": [65.7, 66.2, 110.4, 110.9, 119.7, 122.8], "iao_charge": -0.67, "iao_charge_in_the_clean_stack": -0.79}], "new_bonds_angstrom": {"C121–Ti284": 1.99, "C122–Ti284": 2.01, "C131–Ti284": 1.98, "C151–Ti284": 2.08, "C152–C181": 1.7, "Si166–H285": 1.48}, "broken_bonds_angstrom": {"Si166–C181": 2.7}, "largest_move_of_a_host_atom_angstrom": {"within 5 Å": 0.72, "beyond": 0.12}, "localised_orbitals": [{"eV": 2.82, "spin": "both", "filling": 0.0, "share_on_the_near_atoms": 0.53, "largest_shares": {"Ti284": 0.25, "Si168": 0.04, "Si167": 0.04, "Si139": 0.04}}, {"eV": 2.95, "spin": "both", "filling": 0.0, "share_on_the_near_atoms": 0.66, "largest_shares": {"Ti284": 0.43}}, {"eV": 2.97, "spin": "both", "filling": 0.0, "share_on_the_near_atoms": 0.65, "largest_shares": {"Ti284": 0.31}}], "included_correction_for_periodic_images_eV": 0.1}, {"charge": "0", "net_spin_moment_mu_B": 1, "atoms": [{"atom": "Ti284", "bonds_angstrom": {"C131": 1.993, "C122": 1.998, "C121": 2.002, "C151": 2.08}, "bond_angles_degrees": [107.9, 108.0, 108.1, 108.6, 111.5, 112.7], "iao_charge": 1.23}, {"atom": "H285", "bonds_angstrom": {"Si166": 1.482}, "iao_charge": -0.1}, {"atom": "C181", "bonds_angstrom": {"H182": 1.086, "Si168": 1.904, "Si178": 1.959}, "bond_angles_degrees": [88.9, 132.6, 133.5], "iao_charge": -0.69, "iao_charge_in_the_clean_stack": -0.79}, {"atom": "Si166", "bonds_angstrom": {"H285": 1.482, "C151": 1.873, "C152": 1.874, "C159": 1.884}, "bond_angles_degrees": [107.0, 107.1, 108.4, 109.2, 111.1, 114.1], "iao_charge": 0.9, "iao_charge_in_the_clean_stack": 1.0}], "new_bonds_angstrom": {"C121–Ti284": 2.0, "C122–Ti284": 2.0, "C131–Ti284": 1.99, "C151–Ti284": 2.08, "Si166–H285": 1.48}, "broken_bonds_angstrom": {"Si166–C181": 2.98}, "largest_move_of_a_host_atom_angstrom": {"within 5 Å": 0.89, "beyond": 0.12}, "hirshfeld_spins": {"C181": 0.61}, "hyperfine_couplings_MHz": [{"atom": "C181", "isotope": "C-13", "isotropic": 88.0, "principal_values": [16.1, 19.6, 228.3]}, {"atom": "H182", "isotope": "H-1", "isotropic": -58.5, "principal_values": [-93.2, -56.6, -25.7]}, {"atom": "C152", "isotope": "C-13", "isotropic": 36.4, "principal_values": [31.4, 31.5, 46.2]}, {"atom": "Si168", "isotope": "Si-29", "isotropic": 34.3, "principal_values": [31.8, 34.1, 37.1]}], "localised_orbitals": [{"eV": 0.17, "spin": "up", "filling": 1.0, "share_on_the_near_atoms": 0.73, "largest_shares": {"C181": 0.44, "C152": 0.08}}, {"eV": 2.92, "spin": "down", "filling": 0.0, "share_on_the_near_atoms": 0.7, "largest_shares": {"C181": 0.38, "H182": 0.07, "Si178": 0.06}}, {"eV": 3.32, "spin": "up", "filling": 0.0, "share_on_the_near_atoms": 0.6, "largest_shares": {"Ti284": 0.3}}, {"eV": 3.33, "spin": "down", "filling": 0.0, "share_on_the_near_atoms": 0.61, "largest_shares": {"Ti284": 0.3}}], "included_correction_for_periodic_images_eV": 0.0}, {"charge": "−1", "net_spin_moment_mu_B": 0, "atoms": [{"atom": "Ti284", "bonds_angstrom": {"C131": 1.997, "C122": 2.002, "C121": 2.006, "C151": 2.069}, "bond_angles_degrees": [107.4, 107.4, 107.9, 109.8, 111.8, 112.3], "iao_charge": 1.23}, {"atom": "H285", "bonds_angstrom": {"Si166": 1.478}, "iao_charge": -0.11}, {"atom": "Si166", "bonds_angstrom": {"H285": 1.478, "C152": 1.871, "C151": 1.874, "C159": 1.886}, "bond_angles_degrees": [105.8, 107.2, 107.6, 109.7, 112.7, 114.0], "iao_charge": 0.9, "iao_charge_in_the_clean_stack": 1.0}, {"atom": "C181", "bonds_angstrom": {"H182": 1.093, "Si211": 1.984, "Si168": 2.014, "Si178": 2.015}, "bond_angles_degrees": [82.3, 103.6, 106.7, 108.7, 109.6, 137.7], "iao_charge": -0.87, "iao_charge_in_the_clean_stack": -0.79}], "new_bonds_angstrom": {"C121–Ti284": 2.01, "C122–Ti284": 2.0, "C131–Ti284": 2.0, "C151–Ti284": 2.07, "Si166–H285": 1.48, "C181–Si211": 1.98}, "broken_bonds_angstrom": {"Si166–C181": 3.26}, "largest_move_of_a_host_atom_angstrom": {"within 5 Å": 1.13, "beyond": 0.39}, "localised_orbitals": [{"eV": 3.7, "spin": "both", "filling": 0.0, "share_on_the_near_atoms": 0.62, "largest_shares": {"Ti284": 0.45}}, {"eV": 3.77, "spin": "both", "filling": 0.0, "share_on_the_near_atoms": 0.64, "largest_shares": {"Ti284": 0.45}}, {"eV": 3.87, "spin": "both", "filling": 0.0, "share_on_the_near_atoms": 0.58, "largest_shares": {"Ti284": 0.34}}], "included_correction_for_periodic_images_eV": 0.04, "near_atoms_angstrom": {"Si166": [-0.6, 0.54, 0.51], "C151": [0.75, -0.71, 0.15], "Ti284": [0.72, -0.68, -1.92], "H285": [-0.75, 0.61, 1.98], "C152": [-0.15, 2.2, -0.24], "C159": [-2.29, 0.06, -0.15], "Si144": [-2.3, 0.07, -2.01], "Si137": [-0.15, 2.27, -2.05], "C121": [-1.08, -1.18, -2.65], "C122": [1.18, 1.13, -2.66], "Si168": [1.38, 2.83, 0.62], "H182": [-0.16, 2.32, 2.6], "Si178": [-1.2, 3.47, 0.63], "Si150": [-1.43, -2.88, -1.96], "Si139": [2.84, 1.58, -1.91], "C131": [2.06, -1.97, -2.63], "C181": [0.12, 3.27, 2.14], "O268": [-3.55, 1.1, 2.14], "Si141": [1.56, -3.66, -1.97], "Si147": [3.72, -1.41, -1.97], "Si211": [-0.16, 4.75, 3.43]}}, {"charge": "−2", "net_spin_moment_mu_B": 1, "atoms": [{"atom": "Ti284", "bonds_angstrom": {"C131": 2.065, "C122": 2.065, "C121": 2.075, "C151": 2.145}, "bond_angles_degrees": [105.7, 107.3, 107.4, 110.0, 112.4, 113.7], "iao_charge": 1.09}, {"atom": "H285", "bonds_angstrom": {"Si166": 1.479}, "iao_charge": -0.12}, {"atom": "Si166", "bonds_angstrom": {"H285": 1.479, "C151": 1.853, "C152": 1.881, "C159": 1.894}, "bond_angles_degrees": [103.9, 106.7, 108.6, 110.9, 111.2, 115.4], "iao_charge": 0.9, "iao_charge_in_the_clean_stack": 1.0}, {"atom": "C181", "bonds_angstrom": {"H182": 1.092, "Si211": 1.972, "Si168": 2.017, "Si178": 2.019}, "bond_angles_degrees": [82.0, 103.0, 106.5, 109.1, 109.9, 137.9], "iao_charge": -0.88, "iao_charge_in_the_clean_stack": -0.79}], "new_bonds_angstrom": {"C121–Ti284": 2.08, "C122–Ti284": 2.07, "C131–Ti284": 2.06, "C151–Ti284": 2.14, "Si166–H285": 1.48, "C181–Si211": 1.97}, "broken_bonds_angstrom": {"Si166–C181": 3.25}, "largest_move_of_a_host_atom_angstrom": {"within 5 Å": 1.12, "beyond": 0.4}, "hirshfeld_spins": {"Ti284": 0.82}, "hyperfine_couplings_MHz": [{"atom": "Ti284", "isotope": "Ti-47", "isotropic": 22.7, "principal_values": [7.7, 11.0, 49.4]}, {"atom": "Si144", "isotope": "Si-29", "isotropic": -29.4, "principal_values": [-32.2, -28.2, -27.9]}, {"atom": "Si167", "isotope": "Si-29", "isotropic": -28.6, "principal_values": [-30.3, -28.0, -27.4]}, {"atom": "C121", "isotope": "C-13", "isotropic": -11.9, "principal_values": [-13.6, -11.6, -10.5]}], "localised_orbitals": [{"eV": 2.45, "spin": "up", "filling": 1.0, "share_on_the_near_atoms": 0.9, "largest_shares": {"Ti284": 0.72}}], "included_correction_for_periodic_images_eV": 0.27}], "hydrogen's_vibrations_in_r²SCAN": {"charge": "−1", "stretches_with_only_that_bond's_atoms_moving_per_cm": [{"bond": "Si166–H285", "length_angstrom": 1.478, "with_H": {"harmonic": 2233, "anharmonic_fundamental": 2163}, "with_D": {"harmonic": 1606, "anharmonic_fundamental": 1570}}], "harmonic_modes_of_its_H_with_all_other_atoms_held_per_cm": [773, 836, 2201], "their_zero_point_energy_eV": {"H": 0.236, "D": 0.167}}, "higher_forms_with_the_passivant": {"charge +1": {"r²SCAN": [{"eV_higher": 0.63, "net_spin_moment_mu_B": 0, "new_bonds_angstrom": {"C91–Ti284": 2.16, "C121–Ti284": 1.96, "C122–Ti284": 1.94, "C131–Ti284": 1.96, "C151–H285": 1.11, "Ti284–H285": 2.14}}, {"eV_higher": 1.18, "net_spin_moment_mu_B": 0, "new_bonds_angstrom": {"C121–Ti284": 2.01, "C122–Ti284": 2.0, "C131–Ti284": 2.01, "C151–Ti284": 2.19, "C159–H285": 1.12, "Si166–H285": 1.74}, "broken_bonds_angstrom": {"C159–Si166": 2.73}}, {"eV_higher": 1.22, "net_spin_moment_mu_B": 0, "new_bonds_angstrom": {"C121–Ti284": 2.0, "C122–Ti284": 1.95, "C131–Ti284": 1.97, "C151–H285": 1.11, "Ti284–H285": 1.85}}, {"eV_higher": 1.44, "net_spin_moment_mu_B": 0, "new_bonds_angstrom": {"C121–Ti284": 2.04, "C122–Ti284": 2.0, "C131–Ti284": 2.01, "Si150–H285": 1.78, "C151–Ti284": 2.15, "C165–H285": 1.11}, "broken_bonds_angstrom": {"Si150–C165": 2.64}}, {"eV_higher": 1.58, "net_spin_moment_mu_B": 0, "new_bonds_angstrom": {"C121–H285": 1.12, "C122–Ti284": 1.96, "C131–Ti284": 1.97, "C151–Ti284": 2.14, "Ti284–H285": 1.81}}]}, "charge 0": {"r²SCAN": [{"eV_higher": 1.08, "net_spin_moment_mu_B": 1, "new_bonds_angstrom": {"C121–Ti284": 2.07, "C122–Ti284": 2.06, "C131–Ti284": 2.01, "C151–Ti284": 2.18, "C152–C181": 1.73, "Si166–H285": 1.48}, "broken_bonds_angstrom": {"Si166–C181": 2.72}}, {"eV_higher": 1.37, "net_spin_moment_mu_B": 1, "new_bonds_angstrom": {"C121–Ti284": 2.09, "C122–Ti284": 1.98, "C131–Ti284": 2.0, "C151–H285": 1.14, "Ti284–H285": 1.79}}, {"eV_higher": 1.48, "net_spin_moment_mu_B": 1, "new_bonds_angstrom": {"C121–Ti284": 2.0, "C122–Ti284": 1.98, "C131–Ti284": 2.1, "C151–H285": 1.15, "Ti284–H285": 1.75}}, {"eV_higher": 1.51, "net_spin_moment_mu_B": 1, "new_bonds_angstrom": {"C91–Ti284": 2.35, "C121–Ti284": 2.01, "C122–Ti284": 1.95, "C131–Ti284": 2.05, "C151–H285": 1.1, "Ti284–H285": 2.01}}, {"eV_higher": 1.6, "net_spin_moment_mu_B": 1, "new_bonds_angstrom": {"C121–Ti284": 1.99, "C122–Ti284": 2.07, "C131–Ti284": 1.98, "C151–H285": 1.14, "Ti284–H285": 1.77}}, {"eV_higher": 1.68, "net_spin_moment_mu_B": 1, "new_bonds_angstrom": {"C121–H285": 1.15, "C122–Ti284": 1.99, "C131–Ti284": 2.0, "C151–Ti284": 2.25, "Ti284–H285": 1.72}}, {"eV_higher": 2.03, "net_spin_moment_mu_B": 1, "new_bonds_angstrom": {"C121–Ti284": 2.05, "C122–Ti284": 2.01, "C131–Ti284": 2.03, "C151–Ti284": 2.21, "Si167–H285": 1.83, "Ti284–H285": 1.78}}, {"eV_higher": 2.1, "net_spin_moment_mu_B": 1, "new_bonds_angstrom": {"C121–Ti284": 2.02, "C122–Ti284": 2.04, "C131–Ti284": 2.05, "C151–Ti284": 2.18, "Ti284–H285": 1.79}}]}, "charge −1": {"r²SCAN": [{"eV_higher": 1.21, "net_spin_moment_mu_B": 0, "new_bonds_angstrom": {"C121–Ti284": 2.02, "C122–Ti284": 2.01, "C131–Ti284": 2.05, "C151–Ti284": 2.07, "Si166–H285": 1.51}}, {"eV_higher": 1.46, "net_spin_moment_mu_B": 0, "new_bonds_angstrom": {"C121–Ti284": 2.09, "C122–Ti284": 2.03, "C131–Ti284": 2.05, "C151–Ti284": 2.17, "Ti284–H285": 1.72}}, {"eV_higher": 1.57, "net_spin_moment_mu_B": 0, "new_bonds_angstrom": {"C121–Ti284": 2.04, "C122–Ti284": 2.1, "C131–Ti284": 2.05, "C151–Ti284": 2.16, "Ti284–H285": 1.72}}, {"eV_higher": 2.03, "net_spin_moment_mu_B": 0, "new_bonds_angstrom": {"C121–Ti284": 2.04, "C122–Ti284": 2.03, "C131–Ti284": 2.1, "Si144–H285": 1.77, "C151–Ti284": 2.17, "Ti284–H285": 1.68}}, {"eV_higher": 3.17, "net_spin_moment_mu_B": 2, "new_bonds_angstrom": {"C121–Ti284": 2.07, "C122–Ti284": 2.05, "C131–Ti284": 2.05, "C151–H285": 1.13, "Ti284–H285": 1.79}}, {"eV_higher": 3.64, "net_spin_moment_mu_B": 0, "new_bonds_angstrom": {"C91–Ti284": 2.35, "C121–Ti284": 1.98, "C122–Ti284": 2.1, "C131–Ti284": 1.97, "C151–H285": 1.11, "Ti284–H285": 2.05}}]}, "charge −2": {"r²SCAN": [{"eV_higher": 1.3, "net_spin_moment_mu_B": 1, "new_bonds_angstrom": {"C121–Ti284": 2.12, "C122–Ti284": 2.05, "C131–Ti284": 2.18, "C151–Ti284": 2.09, "Si166–H285": 1.51}}, {"eV_higher": 1.65, "net_spin_moment_mu_B": 1, "new_bonds_angstrom": {"C121–Ti284": 2.14, "C122–Ti284": 2.05, "C131–Ti284": 2.11, "Si139–H285": 1.82, "C151–Ti284": 2.22, "Ti284–H285": 1.73}}, {"eV_higher": 1.76, "net_spin_moment_mu_B": 1, "new_bonds_angstrom": {"C121–Ti284": 2.09, "C122–Ti284": 2.15, "C131–Ti284": 2.1, "C151–Ti284": 2.17, "Ti284–H285": 1.73}}, {"eV_higher": 2.25, "net_spin_moment_mu_B": 1, "new_bonds_angstrom": {"C121–Ti284": 2.07, "C122–Ti284": 2.08, "C131–Ti284": 2.13, "Si144–H285": 1.71, "C151–Ti284": 2.21, "Ti284–H285": 1.69}}]}}, "charges_tried_and_not_held_with_the_passivant": {"r²SCAN": {"+3": "a hole lay in the stack's own filled states, wholly or in part", "+2": "a hole lay in the stack's own filled states, wholly or in part", "−3": "an electron lay in the stack's own empty states, wholly or in part", "−4": "an electron lay in the stack's own empty states, wholly or in part"}}, "run_times": ["r²SCAN relaxation in our DFT code, 20 runs (283 to 284 atoms): 42 to 168 s each on 16 vCPUs (AMD EPYC).", "search of the defect's forms with the learned potential PET-MAD, 6 runs (283 to 284 atoms): 241 to 948 s each on 16 vCPUs (AMD EPYC, Intel Xeon).", "r²SCAN single point with a search for lower states in our DFT code, 4 runs (283 to 284 atoms): 96 to 129 s each on 16 vCPUs (AMD EPYC).", "r²SCAN rough single points on the proposed forms in our DFT code, 17 runs (283 to 284 atoms): 34 to 199 s each on 16 vCPUs (AMD EPYC, AMD EPYC 9755, Intel Xeon, Intel Xeon 6975P-C, Intel Xeon Platinum 8259CL).", "r²SCAN relaxation in our DFT code, 87 runs (283 to 284 atoms): 10 to 80 s each on one H100.", "relaxations with a learned potential, and not DFT, 19 runs (283 to 284 atoms): 6 to 18 s each on one shared H100.", "r²SCAN single point with a search for lower states in our DFT code, 12 runs (283 to 284 atoms): 13 to 76 s each on one H100.", "HSE06 relaxation in our DFT code, 6 runs (283 to 284 atoms): 188 to 584 s each on 16 vCPUs (AMD EPYC).", "HSE06 single point with a search for lower states in our DFT code, 8 runs (283 to 284 atoms): 32 to 68 s each on one H100.", "HSE06 relaxation in our DFT code, 9 runs (283 to 284 atoms): 15 to 79 s each on one H100.", "HISS single point with a search for lower states in our DFT code, 6 runs (283 to 284 atoms): 51 to 115 s each on one H100.", "HISS single point with a search for lower states in our DFT code (283 atoms): 56 s on one H200.", "TASK single point with a search for lower states in our DFT code, 6 runs (283 to 284 atoms): 13 to 29 s each on one H100.", "TASK single point with a search for lower states in our DFT code (283 atoms): 86 s on 16 vCPUs (AMD EPYC).", "r²SCAN displacements of hydrogen in our DFT code (284 atoms): 453 s on 16 vCPUs (Intel Xeon 6975P-C).", "HSE06 relaxation in our DFT code (284 atoms): 21 s on one H200.", "HSE06 single point with a search for lower states in our DFT code, 2 runs (284 atoms): 29 to 39 s each on one H200."]}